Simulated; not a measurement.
{"formula": "Mo6Fe11C5", "space_group": "C2/m", "property": "magnetic moments under pressure", "method": {"name": "r²SCAN, from cells of slightly less and more volume with the shape and atoms relaxed, at 0 K", "program": "dft", "known_error": "In our tests of r²SCAN on three strongly magnetic metals, the net moment's fall with pressure was within 12% of the measured one in two of them, but three times too small in YFe₂, and in 29 crystals whose d ln m/d ln V was 1 or more, another meta-GGA found no magnetic order in half, and typically differed by a factor of two in the rest."}, "notes": ["The remaining notes are on the crystal's structure and ground state.", "r²SCAN puts the magnetic metals Cr, Fe and Co too low in energy beside many of their compounds, so one that has been made can seem unstable, most of all where that element is among its competing phases.", "r²SCAN can give a metal moments that are too large, or that the real one lacks, and can choose the wrong order."], "structure": {"cell": {"a": 10.959, "b": 7.647, "c": 6.72, "beta": 119.11}, "sites": [["Mo", "4i", 0.1116, 0, 0.7142], ["Mo", "8j", 0.1179, 0.3017, 0.9605], ["Fe", "2a", 0, 0, 0], ["Fe", "4h", 0, 0.3338, 0.5], ["Fe", "4i", 0.2655, 0, 0.2183], ["Fe", "4i", 0.3592, 0, 0.6794], ["Fe", "8j", 0.14, 0.1691, 0.3701], ["C", "2b", 0, 0.5, 0], ["C", "8j", 0.2053, 0.2413, 0.7137]], "relaxed_in": "r²SCAN", "starting_structure": "a calculated one from the Materials Project"}, "values": {"log_moment_slope_with_log_volume": 1.03, "hydrostatic_bulk_modulus_GPa": 211}, "ground_state": {"method": "r²SCAN", "program": "dft", "energy_above_hull_meV_per_atom": 139, "magnetic_order": "ferromagnetic"}, "notes_on_the_results": {"notes": ["With 2% less and more volume (steps of 0.02 in ln V), and the shape and atoms relaxed, in the same magnetic order, the pressure changes by +4.50 and −3.95 GPa, which is a bulk modulus of 211 GPa. Each 1% of volume changes a by 0.31%, b by 0.31% and c by 0.37%, and the angles too.", "The integral of the spin density's size, which is 1.49 μB per atom, changes by −2.04% when squeezed and by +2.10% when stretched, so d ln m/d ln V is 1.03. The net moment changes by −0.583 and +0.678 μB per formula unit."]}, "run_times": {"this_property": ["r²SCAN relaxation in a fixed cell, 7 runs (22 atoms, 392 k-points, spin-polarised): from 1.8 min (3 steps) to 3.0 min (5 steps) on 16 vCPUs (AMD EPYC), summing to 18 min."]}}